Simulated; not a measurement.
{"formula": "NiCu2Ga8", "space_group": "C2/m", "property": "electric field gradients and quadrupole couplings", "method": {"name": "r²SCAN", "program": "our DFT code", "known_error": "In our tests on 74 crystals, 83 quadrupole couplings of various elements lay typically 10% from the measured ones, and within 25% four times in five, though small ones can be far off."}, "notes": ["The gradients are for atoms at rest. Vzz is the tensor's principal value of largest size. A coupling is the size of eQVzz/h, for the isotope's tabulated quadrupole moment Q (Stone, IAEA, INDC(NDS)-0833, 2021). A site's number counts its element's sites in the structure's order.", "The gradient at Ni is less sure than the known error says. In our repeats of gradients over 0.3 × 10²¹ V/m² that passed our other checks, our DFT code's and VASP's sizes differed by over a quarter at 17 of 48 sites of Ni and 12 of 44 of Ir, against 4% of all others."], "caution": "Some of these results are doubtful; see the notes after them.", "structure": {"cell": {"a": 17.371, "b": 3.88, "c": 5.223, "beta": 104.21}, "sites": [["Ni", "2a", 0, 0, 0], ["Cu", "4i", 0.3275, 0, 0.3126], ["Ga", "4i", 0.1002, 0, 0.4079], ["Ga", "4i", 0.1404, 0, 0.951], ["Ga", "4i", 0.2781, 0, 0.7298], ["Ga", "4i", 0.4734, 0, 0.2447]], "relaxed_in": "r²SCAN", "starting_structure": "a calculated one from the Alexandria database"}, "values": {"sites": {"Ni": {"Vzz_1e21_V_per_m2": -1.51, "asymmetry": 0.99, "isotope": "61Ni", "quadrupole_coupling_size_MHz": 5.93, "highest_NQR_line_MHz": 3.42}, "Cu": {"Vzz_1e21_V_per_m2": 0.98, "asymmetry": 0.95, "Vzz_axis": "at 84° to its shortest bond (to Ga)", "isotope": "63Cu", "quadrupole_coupling_size_MHz": 5.22, "highest_NQR_line_MHz": 2.98}, "Ga1": {"Vzz_1e21_V_per_m2": -8.01, "asymmetry": 0.67, "isotope": "69Ga", "quadrupole_coupling_size_MHz": 33.1, "highest_NQR_line_MHz": 17.7}, "Ga2": {"Vzz_1e21_V_per_m2": 2.9, "asymmetry": 0.11, "isotope": "69Ga", "quadrupole_coupling_size_MHz": 12.0, "highest_NQR_line_MHz": 6.01}, "Ga3": {"Vzz_1e21_V_per_m2": 3.09, "asymmetry": 0.08, "isotope": "69Ga", "quadrupole_coupling_size_MHz": 12.8, "highest_NQR_line_MHz": 6.4}, "Ga4": {"Vzz_1e21_V_per_m2": 5.96, "asymmetry": 0.25, "isotope": "69Ga", "quadrupole_coupling_size_MHz": 24.6, "highest_NQR_line_MHz": 12.5}}}, "ground_state": {"method": "r²SCAN", "program": "our DFT code", "energy_above_hull_meV_per_atom": 112, "magnetic_order": "none"}, "notes_on_the_results": {"notes": ["At Cu, a coarser mesh of k-points changes the gradient by 12%.", "By Löwdin's projections, Cu's d orbitals hold 9.68 electrons, and dxy + dx²−y² − (dxz + dyz)/2 − dz² is −0.04, with z along the axis of Vzz. These counts move charge from anions to cations, so they compare only between sites with like neighbours, and to about 0.03 electron. A positive imbalance makes Vzz more positive, but uneven p orbitals, which aren't counted, often outweigh it.", "At Ni, Ga1, Ga2, Ga3 and Ga4, a coarser mesh of k-points may change the gradient by up to a quarter, or by 0.04 × 10²¹ V/m² where it is small.", "Where the asymmetry is near 1, Vzz's sign and axis say little."]}, "run_times": {"this_property": ["Our DFT code, r²SCAN single point with electric field gradients, 2 runs (11 atoms): 17 s (560 k-points) and 51 s (1,080 k-points) on 16 vCPUs (Intel Xeon).", "Our DFT code, r²SCAN single point (11 atoms, 630 k-points): 42 s on 16 vCPUs (Intel Xeon).", "Together these used 29 vCPU-minutes."]}}